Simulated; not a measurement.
{"formula": "BaSrVF6", "space_group": "P-31c", "property": "magnetic ordering temperature, exchange couplings and magnons", "method": {"name": "r²SCAN+U (U = 1 eV on V) fit to collinear orders' energies, with a classical Monte Carlo", "program": "The DFT code and UppASD 6.0.2", "known_error": "On oxides and fluorides with a U it was mostly too low, and came within a quarter of the measured ordering temperature for 7 of 9 in our first test but only 1 of 11 in a second, where it gave 0.1 to 2 times the measured one, and it was far too high for a ferromagnetic iodide."}, "notes": ["These values belong to the calculated collinear order, which may well not be the real one, and another order would have others.", "The couplings are from the energies of collinear orders, with the relaxed crystal held. 10 runs were made, in cells of up to 36 atoms. The k-meshes have 16 to 48 points.", "The remaining notes are on the crystal's structure and ground state.", "In our tests on five chlorides and bromides, the gap in r²SCAN with a U was up to 1.5 eV too narrow. We have tested no fluoride, whose gap may be several eV too narrow.", "r²SCAN+U can choose the wrong magnetic order, or give one to a crystal that really has none."], "caution": "The crystal's structure or ground state is in some doubt; see the notes after the results.", "structure": {"cell": {"a": 5.943, "c": 10.785}, "sites": [["Ba", "2b", 0, 0, 0], ["Sr", "2c", "1/3", "2/3", 0.25], ["V", "2d", "2/3", "1/3", 0.25], ["F", "12i", 0.0394, 0.3748, 0.6416]], "relaxed_in": "r²SCAN+U (U = 1 eV on V)", "starting_structure": "a calculated one from the Alexandria database"}, "values": {"curie_temperature_K": null}, "ground_state": {"method": "r²SCAN+U", "program": "dft", "energy_above_hull_meV_per_atom": 101, "magnetic_order": "ferromagnetic", "kind_of_order_is_decided_in_this_method": false}, "notes_on_the_results": {"notes": ["They are fitted to E = −Σ J e·e over pairs of unit vectors, so a positive J favours parallel spins. There are 3 couplings, out to 8.7 Å, which take in those of longer bonds. The fit misses the energies by 0.00 meV per spin, where those energies span 0.04 meV per spin. The spins are V 3.0 μB, by the orders' net moments.", "No coupling reaches 0.01 meV, so its spins are as good as free, and there are no values.", "The remaining notes are on the crystal's structure and ground state.", "The magnetic order is undecided, since the lowest states are too close to rank with confidence.", "The gap depends on the order: in r²SCAN+U and on the same k-points, another state, with opposed spins and no net moment, has a gap that is 0.09 eV wider."]}, "run_times": {"this_property": ["r²SCAN+U single point, 2 runs (18 atoms, 48 k-points, spin-polarised): 16 to 25 s each on 4 vCPUs (AMD EPYC).", "r²SCAN+U single point, 8 runs (36 atoms, spin-polarised): from 14 s to 32 s (both of those: 16 k-points) on 16 vCPUs (AMD EPYC), summing to 2.4 min.", "Together these used 41 vCPU-minutes."]}}